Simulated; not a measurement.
{"formula": "CeHo5N6", "space_group": "C2/m", "property": "relaxed structure and formation energy", "method": {"name": "r²SCAN", "program": "our DFT code", "known_error": "On compounds of trivalent lanthanides with 4f in the core in our tests, it missed measured volumes by 1.5% and five formation enthalpies by 0.1 eV per atom on average. Its competing phases and elements may have used any of our builds. Put on one zero, their energies agreed within 0.13 meV per atom in nine of ten, but about one magnetic run in fifty ended in another state."}, "notes": ["A learned potential took the relaxation's first steps, and DFT finished it. No distortion of lower symmetry was looked for, except any that an order of spins or orbitals brings, so the crystal may be unstable against one.", "The hull is built from a list of measured and predicted phases of these elements, in the same method. Most of those were relaxed by a learned potential and then loosely by DFT, which in a few left the potential's cell as it was.", "The states at the Fermi level are averaged over about 0.1 eV.", "A label such as Ho1 counts that element's sites, in the structure's order.", "Our list of phases has no other structure of this formula, so none was compared.", "Ho is calculated as trivalent, with its 4f electrons held in the core, so their moment and levels are left out. Its PAW file is pslibrary's, regenerated with an added f projector that was set by agreement with VASP.", "Holding 4f in the core leaves false steps in formation energy from one lanthanide to the next. The energy above the hull mostly cancels these steps. r²SCAN leaves the 4f electron of trivalent Ce at the Fermi level, which can make an insulator a metal. A partly filled 4f shell has several states in r²SCAN, and a calculation can end in one that is up to 0.1 eV per atom above the lowest. A frozen 4f shell overstates the lanthanides' contraction."], "structure": {"cell": {"a": 5.973, "b": 10.349, "c": 5.974, "beta": 109.43}, "sites": [["Ce", "2a", 0, 0, 0], ["Ho", "2d", 0, 0.5, 0.5], ["Ho", "4g", 0, 0.3335, 0], ["Ho", "4h", 0, 0.1675, 0.5], ["N", "4i", 0.25, 0, 0.7512], ["N", "8j", 0.2502, 0.1666, 0.2508]], "relaxed_in": "r²SCAN", "before_relaxation": {"source": "a calculated one from the Alexandria database", "space_group": "C2/m", "cell": {"a": 6.003, "b": 10.398, "c": 6.004, "beta": 109.44}, "sites": [["Ce", "2a", 0, 0, 0], ["Ho", "2d", 0, 0.5, 0.5], ["Ho", "4g", 0, 0.3336, 0], ["Ho", "4h", 0, 0.1674, 0.5], ["N", "4i", 0.2492, 0, 0.7519], ["N", "8j", 0.2495, 0.1661, 0.2503]]}}, "values": {"formation_energy_eV_per_atom": -1.975, "energy_above_hull_meV_per_atom": 11, "band_gap_eV": 0.0, "states_at_fermi_level_per_eV_per_atom": 0.26, "unenhanced_sommerfeld_coefficient_mJ_per_K2_per_mol_of_atoms": 0.62, "density_g_per_cm3": 10.0, "volume_Å3_per_atom": 14.51, "magnetic_order_without_the_4f_moments_of_Ho": "none", "dimensions_of_bonding": 3, "is_polar": false, "nearest_neighbours_Å": {"Ce–N": 2.43, "Ho–N": 2.43}, "neighbours": {"Ce": "6 N (2 at 2.43 and 4 at 2.44 Å) and 12 Ho at 3.45 Å [CeN₆ octahedron]", "Ho1": "6 N at 2.44 Å, 10 Ho (2 at 3.44 and 8 at 3.45 Å) and 2 Ce at 3.45 Å [HoN₆ octahedron]", "Ho2": "6 N at 2.44 Å, 9 Ho at 3.45 Å and 3 Ce at 3.45 Å [HoN₆ octahedron]", "Ho3": "6 N (2 at 2.43, 2 at 2.44 and 2 at 2.45 Å), 10 Ho (3 at 3.44, 6 at 3.45 and 1 at 3.47 Å) and 2 Ce at 3.45 Å [HoN₆ octahedron]", "N1": "1 Ce at 2.43 Å and 5 Ho (3 at 2.44 and 2 at 2.45 Å)", "N2": "5 Ho (1 at 2.43 and 4 at 2.44 Å) and 1 Ce at 2.44 Å"}, "lowest_mixture_of_other_formulas": [{"formula": "HoN", "space_group": "Fm-3m", "share_of_atoms": 0.833, "formation_energy_eV_per_atom": -2.043, "structure_is_from": "the Materials Project"}, {"formula": "CeN", "space_group": "Fm-3m", "share_of_atoms": 0.167, "formation_energy_eV_per_atom": -1.7, "structure_is_from": "the Materials Project"}], "energy_above_that_mixture_meV_per_atom": 11}, "notes_on_the_results": {"notes": ["Through its 6 N, Ce shares edges with 12 Ho, and corners with 6 Ho. Through their 6 N, Ho1 and Ho3 each share edges with 2 Ce and 10 Ho, and corners with 2 Ce and 4 Ho (Ho–N–Ho 180°). Through its 6 N, Ho2 shares edges with 3 Ce and 9 Ho, and corners with 6 Ho (Ho–N–Ho 180°).", "The formation energy is relative to fcc Ce, hcp Ho (taken without spin, though weak 5d moments would lower that metal by about 20 meV per atom in r²SCAN with 4f frozen) and N₂ molecules.", "The relaxed crystal is itself among the listed phases, one from Alexandria.", "No lower state came from starting with parallel or opposed spins.", "Its Fermi level lies about 1.0 eV above a gap of about 0.7 eV, with 1 electron between them for every 12 atoms."]}, "run_times": {"relaxation_and_ground_state": ["The learned potential PET-OMat, first guess at the structure, which DFT may not use (12 atoms): 6 s on 4 vCPUs (AMD EPYC).", "Our DFT code, r²SCAN single point, 3 runs (12 atoms): from 20 s (4×4×4 k-mesh, spin-polarised) to 20 s (200 k-points, light settings) on 4 vCPUs (Intel Xeon), summing to 60 s.", "Our DFT code, r²SCAN single point, 8 runs: from 10 s (12 atoms, 192 k-points, spin-polarised, light settings) to 44 s (24 atoms, 96 k-points, spin-polarised, light settings) on 16 vCPUs (Intel Xeon), summing to 2.7 min.", "Our DFT code, r²SCAN relaxation (12 atoms, 240 k-points, 5 steps): 14 s on 16 vCPUs (Intel Xeon).", "Our DFT code, r²SCAN single point with band energies (12 atoms, 294 k-points, bands at 402 k-points): 21 s on 16 vCPUs (Intel Xeon).", "Together these used 57 vCPU-minutes."]}}